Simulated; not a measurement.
{"fragment": "CHOH", "formula": "CH2O", "covered_by": "(EtCp)*, 2 in the cell, or 1.3 a nm²", "abbreviations": {"EtCp": "ethylcyclopentadienyl, C7H9"}, "face": "Ru(0001)", "about": "Part of a network of reactions for the thermal atomic layer deposition of Ru on itself. The slab was cut from the crystal at rev-vdW-DF2's lattice (a = 2.711, c = 4.276 Å), and is 6.4 Å thick, with its lowest 50% of atoms held. In rev-vdW-DF2's tests of this slab with Cl, CO and an adatom, a finer k-mesh than the energies' moved an energy of adsorption by up to 0.01 eV (0.5%), a wider cell (where the site was the same) by 0.01 eV (0.6%), and more held layers by 0.07 eV (3.3%), where the percentages are of those energies' mean size.", "method": "Plane-wave PAW DFT in our DFT code. rev-vdW-DF2 made the structures and vibrations, from starts that learned potentials proposed, and r²SCAN+rVV10, optB88-vdW and RPBE are single points on those structures. optB88-vdW is close kin to rev-vdW-DF2, so their agreement shows little. RPBE has no dispersion, so it binds large fragments too weakly, to the slab and to each other. A star marks what is adsorbed. Energies are electronic, with no zero-point energy unless they say so. PET-MAD ran with D3 dispersion. The slab is Ru100, with its lowest 50 atoms held, in a cell of 1.59 nm² by 25 Å, with a dipole correction. Its k-mesh is 2×2 shifted for structures and 3×3 shifted for energies, which are extrapolated from a Gaussian smearing of 0.2 eV. Each energy had a search for lower electronic states. rev-vdW-DF2's also tested for a magnet, and the other methods have spin only where it found one. In a bond or a structure the slab's atoms are marked (s) and the layer's (l), and z is from the slab's highest atom under the layer alone. Atoms count as bonded within 1.22 times the sum of their covalent radii plus 0.1 Å, and hollows of different stacking aren't told apart. Wavenumbers are with the slab held still, so by the reduced mass the stretch of a bond to one of its atoms is too low, by up to about half where that atom is much the lighter. The layer is held still too, so the stretch of a heavy atom's bond to one of its light atoms can be several times too low. The layer's copies are spectators, and whatever the equation names is added to them. Every structure has that same count, which stay whole on the slab but are arranged anew, and its energy is taken against the layer alone, as its own search arranged it, which needn't be the lowest way. What is added can squeeze the spectators into the rest of a small cell, which can cost more than on a wide face at this coverage. Only a metal atom that is added, bare or in a complex, may bond to spectators, and not if one of its ligands is their like. Any other bond to one counts as another species, and so as another step. Whether such a layer would form, or last at a process's temperature, isn't tested here.", "the_layer_alone_in_rev-vdW-DF2": {"copies_by_their_bonds": {"C to 1 Ru (×5)": 2}}, "known_errors": ["Against 9 binding energies of H, O and small molecules on Ru, Rh and Ir, derived from measurements, the mean absolute error was 0.33 eV (29% of the mean size) in rev-vdW-DF2, 0.49 (43%) in r²SCAN+rVV10, 0.33 (29%) in optB88-vdW and 0.29 (25%) in RPBE. In rev-vdW-DF2, all of them were too strong. RPBE's error is mostly that of NH₃ and two alkanes, which it binds too weakly or not at all. In rev-vdW-DF2, 7 differences between them of over 0.2 eV (0.61 on average) were 25% off, and 100% had the right sign. So rev-vdW-DF2 missed our pass mark (0.2 eV and 25%, with differences under 50% off and 85% right in sign). Trends between faces are barely tested. No measured case had a halogen, a precursor or a large ligand, or was on Mo or a compound.", "That check is of clean faces. Among spectators only two values were checked, water's binding among O on Ru and CO's barrier to burning among O on Rh (with 0.44 of a layer, against the measured 0.5), and the mean absolute error was 0.18 eV (20% of the mean size) in rev-vdW-DF2, 0.33 (37%) in r²SCAN+rVV10, 0.18 (21%) in optB88-vdW and 0.27 (30%) in RPBE. These are too few for a pass.", "A lower arrangement may exist. A fragment that is no step's reactant has seldom had such a start.", "Of 161 random states and tops on covered faces, a search twice as long from another seed found one lower by over 0.1 eV for 29 (18%), by 1.12 eV at most, and only a higher one for 25. It found one for 1 of the 2 that had none.", "In 14 random cases with no spin in the narrower cells, VASP's r²SCAN+rVV10 gave the saddles' heights over their two ends within 0.008 eV of this program's on average (1.0% of their mean size), and 0.04 eV at worst."], "search": "The learned potential PET-MAD relaxed 73 starts, and then 32 changes to the lowest. Some were set aside, as it broke up (4 starts). Another learned potential relaxed the lowest again. DFT relaxed 4 of the proposed structures.", "reaction": "CH4(g) + H2O(g) → CHOH* + 2 H2(g)", "its_energy_eV": {"covered": {"rev-vdW-DF2": 1.27, "r²SCAN+rVV10": 1.34, "optB88-vdW": 1.28, "RPBE": 2.14, "range": "0.87 eV, 58% of their mean size (0.07 eV without RPBE)", "signs": "agree"}, "clean": {"rev-vdW-DF2": 1.15, "r²SCAN+rVV10": 1.19, "optB88-vdW": 1.17, "RPBE": 1.98}}, "rise_from_the_clean_face_eV": {"rev-vdW-DF2": 0.13, "r²SCAN+rVV10": 0.15, "optB88-vdW": 0.12, "RPBE": 0.16, "range": "0.04 eV, 29% of their mean size (0.03 eV without RPBE)", "signs": "agree"}, "in_rev-vdW-DF2": {"bonded": "C to 2 Ru; O to 1 Ru", "bonded_on_the_clean_face": "C to 2 Ru; O to 1 Ru", "bonds_to_the_slab_Å": {"C1–Ru(s)": [2.06, 2.08], "O3–Ru(s)": [2.24]}, "own_bonds_Å": {"C1–H2": 1.1, "C1–O3": 1.5, "O3–H4": 0.98}, "bader_charge_e": -0.48, "bader_charges_e": {"C1": -0.03, "H2": 0.02, "O3": -1.01, "H4": 0.55}, "work_function_eV": {"the_layer_alone": 4.08, "with_it": 3.92}, "wavenumbers_cm-1": "184 198 312 383 512 574 620 723 1094 1194 2900 3478", "to_the_nearest_spectators_Å": ["O3–H(l) 2.67", "H2–H(l) 2.77"], "structure_Å": "C1 0.00 0.00 1.51; H2 0.58 0.34 2.40; O3 -1.24 -0.66 2.03; H4 -1.84 0.05 2.33; Ru(s) 0.88 -1.01 -0.05; Ru(s) -0.44 1.34 -0.02; Ru(s) -1.85 -1.01 -0.10; H(l) -0.94 -3.01 3.27; H(l) 3.20 1.21 2.37"}, "notes": ["Some of the clean face's values are from a cell of another width."], "doubts": ["Some of these results are doubtful; see the notes after them."], "notes_on_the_results": {"doubts": ["In rev-vdW-DF2 3 of 4 starts of CHOH* didn't stay as they were. The lowest of those became COH* + H*, 0.96 eV below the given state, which may be short-lived.", "In rev-vdW-DF2 1 of 4 starts of CHOH* on the clean face didn't stay as they were. The lowest of those became COH* + H*, 0.90 eV below the given state, which may be short-lived."]}, "run_times": ["a search for a fragment's layers with the learned potential PET-MAD (244 atoms): 4,527 s on 16 vCPUs (AMD EPYC).", "anneals by molecular dynamics, and relaxations with a learned potential, and not DFT (132 atoms): 118 s on one shared H100.", "relaxations with a learned potential, and not DFT, 2 runs (132 to 136 atoms): 2 s each on one shared H100.", "rev-vdW-DF2 relaxation of a slab in our DFT code, 8 runs (132 to 136 atoms): 571 to 1,729 s each on 16 vCPUs (AMD EPYC, Intel Xeon).", "rev-vdW-DF2 single point on a slab in our DFT code, with a search for lower electronic states, 4 runs (132 to 136 atoms): 70 to 941 s each on 16 vCPUs (AMD EPYC, Intel Xeon).", "a search for a fragment's poses with the learned potential PET-MAD (104 atoms): 357 s on 16 vCPUs (Intel Xeon).", "a search for a fragment's poses among spectators with the learned potential PET-MAD (136 atoms): 1,079 s on 16 vCPUs (Intel Xeon).", "r²SCAN+rVV10 single point on a slab in our DFT code, with a search for lower electronic states, 2 runs (132 to 136 atoms): 375 to 1,544 s each on 16 vCPUs (AMD EPYC, Intel Xeon).", "optB88-vdW single point on a slab in our DFT code, with a search for lower electronic states, 2 runs (132 to 136 atoms): 112 to 393 s each on 16 vCPUs (AMD EPYC, Intel Xeon).", "RPBE single point on a slab in our DFT code, with a search for lower electronic states, 2 runs (132 to 136 atoms): 115 to 130 s each on 16 vCPUs (AMD EPYC, Intel Xeon).", "rev-vdW-DF2 force constants of an adsorbate by finite differences in our DFT code (136 atoms): 1,961 s on 16 vCPUs (Intel Xeon)."]}